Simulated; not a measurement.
{"formula": "Ca10V3O12(PO4)3F2", "space_group": "P-6", "property": "effective masses", "method": {"name": "r²SCAN without spin–orbit coupling or phonons, as the bare bands' conductivity masses, averaged over each edge's carriers at 300 K", "program": "The DFT code and BoltzTraP2 26.3.1"}, "notes": ["A carrier's mass is the harmonic mean over directions.", "The distance to the next band is the least at one k-point, among the states within 0.1 eV of the edge.", "A density-of-states mass gives the effective density of states at 300 K, and can lie under the conductivity mass where a band isn't parabolic.", "Values are capped at 50 mₑ. A heavier mass is only rough, and the interpolation's noise can make it far too light.", "Coordinates of k are in the reciprocal axes of the conventional cell.", "The remaining notes are on the crystal's structure and ground state.", "In our tests on thirteen oxides of pentavalent V, the gap in r²SCAN was from 13% narrower than the measured one to 30% wider, and more often wider."], "caution": "Some of these results are doubtful; see the notes after them.", "structure": {"cell": {"a": 9.568, "c": 6.893}, "sites": [["Ca", "2g", 0, 0, 0.2507], ["Ca", "2h", "1/3", "2/3", 0.255], ["Ca", "3j", 0.4183, 0.0902, 0], ["Ca", "3k", 0.4203, 0.3217, 0.5], ["V", "3j", 0.0618, 0.6993, 0], ["P", "3k", 0.043, 0.3036, 0.5], ["O", "3j", 0.1826, 0.1577, 0], ["O", "3j", 0.1955, 0.4649, 0], ["O", "3k", 0.0731, 0.8657, 0.5], ["O", "3k", 0.1633, 0.4853, 0.5], ["O", "6l", -0.0023, 0.5746, 0.1947], ["O", "6l", 0.3185, 0.0682, 0.3204], ["F", "1e", "2/3", "1/3", 0], ["F", "1f", "2/3", "1/3", 0.5]], "relaxed_in": "r²SCAN", "starting_structure": "a calculated one from the Materials Project"}, "values": {"electron_mass_mₑ": "over 50", "electron_masses_by_direction_mₑ": {"in the ab plane": "over 50", "along c": 31}, "electron_density_of_states_mass_mₑ": 26, "effective_density_of_conduction_states_at_300_K_per_cm3": 3.3e+21, "conduction_bottom_at": "H", "distance_to_the_next_conduction_band_eV": 0.0, "hole_mass_mₑ": "over 50", "hole_masses_by_direction_mₑ": {"in the ab plane": "over 50", "along c": 36}, "hole_density_of_states_mass_mₑ": 19, "effective_density_of_valence_states_at_300_K_per_cm3": 2.1e+21, "valence_top_at": "M", "distance_to_the_next_valence_band_eV": 0.06}, "ground_state": {"method": "r²SCAN", "program": "dft", "energy_above_hull_meV_per_atom": 4, "magnetic_order": "none"}, "notes_on_the_results": {"notes": ["Electrons, whose edge lies at H: 330 mₑ in the ab plane and 30.7 along c, with a harmonic mean of 78. Their density-of-states mass, with all bands and valleys, is 26.0 mₑ. At the edge's own wavevector, the next band lies 0.03 eV higher. Among the states within 0.1 eV of the edge, that vertical distance falls to zero.", "Holes, whose edge lies at M: 140 mₑ in the ab plane and 35.9 along c, with a harmonic mean of 71. Their density-of-states mass, with all bands and valleys, is 19.2 mₑ. At the edge's own wavevector, the next band lies 0.13 eV lower. Among the states within 0.1 eV of the edge, that vertical distance falls to about 0.06 eV.", "HSE06 puts the conduction bottom near k = (0, 0, 0.39), so the electrons' masses may differ from these."], "on_the_method": {"known_error": "We have no test on bands as narrow as its electrons' and holes', whose masses depend strongly on the functional, and whose real carriers often hop as small polarons."}}, "run_times": {"this_property": ["r²SCAN single point with band energies, 4 runs (42 atoms, 36 k-points): from 21 s (bands at 20 k-points) to 2.4 min (bands at 320 k-points) on 16 vCPUs (AMD EPYC), summing to 6.2 min.", "r²SCAN single point with band energies (42 atoms, 36 k-points, bands at 2 k-points): 39 s on 4 vCPUs (AMD EPYC).", "BoltzTraP2, band interpolation and Boltzmann transport (42 atoms, 16 bands, 70 irreducible k-points): 6 s on 4 vCPUs (AMD EPYC).", "Together these used 1.7 vCPU-hours."]}}